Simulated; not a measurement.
{"formula": "TaI4", "space_group": "P-1", "property": "relaxed structure and formation energy", "method": {"name": "r²SCAN+rVV10", "program": "our DFT code", "known_error": "On crystals of molecules or chains in our tests, it missed measured formation enthalpies by 0.07 eV per atom and volumes by 3% on average. Its competing phases and elements may have used any of our builds. Put on one zero, their energies agreed within 0.13 meV per atom in nine of ten, but about one magnetic run in fifty ended in another state."}, "notes": ["A learned potential took the relaxation's first steps, and DFT finished it. No distortion of lower symmetry was looked for, except any that an order of spins or orbitals brings, so the crystal may be unstable against one.", "The values with spin–orbit coupling rest on a further run, with no atom moved. All the others leave it out. In our tests on six compounds, our DFT code and VASP differed by 0.01 eV per atom on average in the coupling's effect on the formation energy.", "The hull is built from a list of measured and predicted phases of these elements, in the same method. Most of those were relaxed by a learned potential and then loosely by DFT, which in a few left the potential's cell as it was.", "In our tests the cohesive energies of 22 transition metals missed by 0.4 eV per atom on average, and a compound carries its elements' errors in proportion.", "The cohesive energy is relative to free atoms, and not to free molecules.", "A label such as Ta1 counts that element's sites, in the structure's order.", "The formation energy is relative to bcc Ta and solid I₂.", "Another structure of this formula may hold other molecules, as an isomer does, and then isn't a form of the same compound."], "caution": "Some of these results are doubtful; see the notes after them.", "structure": {"cell": {"a": 7.082, "b": 10.659, "c": 10.721, "alpha": 79.6, "beta": 90.14, "gamma": 75.43}, "sites": [["Ta", "2i", 0.1133, 0.411, 0.3351], ["Ta", "2i", 0.1869, 0.1731, 0.2211], ["I", "2i", 0.0296, 0.1798, 0.4708], ["I", "2i", 0.081, 0.9555, 0.8352], ["I", "2i", 0.1233, 0.5953, 0.8644], ["I", "2i", 0.2028, 0.6306, 0.2167], ["I", "2i", 0.2465, 0.446, 0.5783], ["I", "2i", 0.3428, 0.2073, -0.0046], ["I", "2i", 0.4271, 0.9286, 0.313], ["I", "2i", 0.4871, 0.2619, 0.3289]], "relaxed_in": "r²SCAN+rVV10", "before_relaxation": {"source": "a calculated one from the Materials Project", "space_group": "P-1", "cell": {"a": 7.332, "b": 10.869, "c": 11.02, "alpha": 80.57, "beta": 88.95, "gamma": 74.94}, "sites": [["Ta", "2i", 0.1132, 0.4087, 0.3367], ["Ta", "2i", 0.1863, 0.1724, 0.2229], ["I", "2i", 0.0263, 0.1837, 0.4659], ["I", "2i", 0.0717, 0.9528, 0.8332], ["I", "2i", 0.1163, 0.599, 0.8542], ["I", "2i", 0.2034, 0.6198, 0.2195], ["I", "2i", 0.2356, 0.446, 0.5734], ["I", "2i", 0.3403, 0.2089, 0.0036], ["I", "2i", 0.4172, 0.9327, 0.3082], ["I", "2i", 0.476, 0.2589, 0.3307]]}}, "values": {"formation_energy_eV_per_atom": -0.524, "energy_above_hull_meV_per_atom": 10, "cohesive_energy_eV_per_atom": 3.35, "band_gap_eV": 0.62, "gap_is_direct": false, "least_direct_gap_eV": 0.75, "density_g_per_cm3": 5.94, "volume_Å3_per_atom": 38.47, "magnetic_order": "none", "formation_energy_with_spin_orbit_eV_per_atom": -0.513, "band_gap_with_spin_orbit_eV": 0.55, "least_direct_gap_with_spin_orbit_eV": 0.71, "dimensions_of_bonding": 0, "is_polar": false, "nearest_neighbours_Å": {"Ta–I": 2.67}, "neighbours": {"Ta1 and Ta2": "6 I at 2.67 to 2.91 Å and 1 Ta at 2.94 Å [TaI₆ octahedron, angles 80 to 113°]", "I1, I3 and I8": "2 Ta at 2.73 to 2.91 Å (62 to 64° apart)", "I2, I4, I6 and I7": "1 Ta at 2.67 to 2.74 Å", "I5": "2 Ta at 2.87 and 2.89 Å (100° apart)"}, "lowest_mixture_of_other_formulas": [{"formula": "TaI5", "space_group": "Pnma", "share_of_atoms": 0.75, "formation_energy_eV_per_atom": -0.528, "structure_is_from": "the Materials Project"}, {"formula": "Ta3I7", "space_group": "Cmce", "share_of_atoms": 0.25, "formation_energy_eV_per_atom": -0.549, "structure_is_from": "the Materials Project"}], "energy_above_that_mixture_meV_per_atom": 10}, "notes_on_the_results": {"notes": ["With a gap as narrow as this crystal's, r²SCAN+rVV10 can put the wrong valley lowest, as it does in Ge.", "Through its 6 I, Ta1 shares a face with 1 Ta, and an edge with 1 Ta. Through its 6 I, Ta2 shares a face with 1 Ta.", "The strongest bonds, judged by their lengths, form separate Ta₄I₁₆ groups, and the shortest contact between those is I–I at 3.90 Å.", "Another structure of this formula, one built by analogy with a form of NbI₄, in space group Cmc2_1, lies 2 meV per atom below the crystal, which counts as a tie, and its volume is about 6% smaller.", "No lower state came from starting with parallel or opposed spins.", "The band gap is indirect, from a point near k = (−0.1, 0.46, 0.04) to the zone-boundary point k = (0.5, 0.5, 0.5). The least direct gap lies at a point near k = (0.37, 0.33, 0.46). Here k is in the reciprocal axes of the conventional cell.", "In our tests on crystals of molecules, so narrow a gap in r²SCAN+rVV10 was typically 25 to 40% narrower than HSE06's."]}, "run_times": {"relaxation_and_ground_state": ["The learned potential PET-MAD, first guess at the structure, which DFT may not use (20 atoms): 10 s on 4 vCPUs (Intel Xeon).", "Our DFT code, r²SCAN+rVV10 single point, 4 runs (20 atoms): from 12 s (16 k-points, light settings) to 99 s (16 k-points, spin-polarised, light settings) on 4 vCPUs, summing to 3.2 min.", "Our DFT code, r²SCAN+rVV10 single point (20 atoms, 96 k-points): 3 s on one H100 GPU.", "Our DFT code, r²SCAN+rVV10 relaxation, 2 runs (20 atoms): 24 s (24 k-points, 7 steps) and 37 s (60 k-points, 2 steps) on 16 vCPUs (AMD EPYC).", "Our DFT code, r²SCAN+rVV10 single point with band energies (20 atoms, 36 k-points, bands at 113 k-points): 4 s on one H100 GPU.", "Our DFT code, r²SCAN+rVV10 single point with band energies (20 atoms, 36 k-points, bands at 59 k-points): 86 s on 4 vCPUs (AMD EPYC 9R45).", "Our DFT code, r²SCAN+rVV10 single point with band energies (20 atoms, 36 k-points, bands at 15 k-points): 21 s on 16 vCPUs (AMD EPYC).", "Our DFT code, r²SCAN+rVV10+SOC single point with band energies (20 atoms, 16 k-points, bands at 15 k-points): 32 s on 16 vCPUs (AMD EPYC).", "Together these used 50 vCPU-minutes and 7 s of an H100."]}}